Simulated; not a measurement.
{"formula": "BaAg2In6", "space_group": "P4/mmm", "property": "orbital make-up of the electronic states", "method": {"name": "r²SCAN, with Löwdin's projections of the states", "program": "our DFT code", "known_error": "In our tests on 61 crystals, our DFT code and VASP agreed within 0.05 eV on a centre and 1 point on a share nine times in ten, but another choice of orbitals often changes a share by 10 to 60% of itself, and typically moves a centre by 0.1 eV, or by 0.3 for an early metal's d and 0.7 for a metal's p."}, "notes": ["Our DFT code projects the states on free atoms' orbitals, made orthogonal by Löwdin's method, and our own script averages over energy, so counts and shares are approximate.", "A shell's centre is the mean energy of the middle 80% of its filled states, over all its element's atoms, and its marks are the means around their 10% and 90% points. Its count includes its share of the bonds, so a formally empty shell has one too.", "Energies are from the Fermi level, and states are counted down to −12 eV, or −17 for Ba 5p, In 5s and In 5p. A shell may have gaps between its marks, so its centre is a mean and needn't be a level. Weight in a distant band can pull a mark far out, and the centre too.", "Densities of states are of both spins, and are converged to about 5%, except beside narrow peaks and in dips. Those at the Fermi level are averaged over about 0.1 eV, so beside a steep edge they take in its tail.", "The rest of the states lies in shells that aren't named, such as most elements' outer s, or in no orbital, as between the atoms. Most metals' empty p shells aren't projected on, so their neighbours' counts and shares take in part of that weight.", "The empty d shell of Ba is projected on for the shares, and not for the counts.", "The d shell of Ba is wide enough to take in part of the neighbours' states, so its weight at the Fermi level can be too high.", "These states are calculated without spin–orbit coupling, which would split Ba 5p and In 5p."], "values": {"filled_shells": {"Ba 5p": {"electrons_per_atom": 6.0, "centre_eV": -14.08, "lower_mark_eV": -14.2, "upper_mark_eV": -14.0}, "Ag 4d": {"electrons_per_atom": 9.8, "centre_eV": -5.0, "lower_mark_eV": -5.7, "upper_mark_eV": -4.0}, "In 5s": {"electrons_per_atom": 1.3, "centre_eV": -4.86, "lower_mark_eV": -8.5, "upper_mark_eV": -1.3}, "In 5p": {"electrons_per_atom": 2.0, "centre_eV": -3.24, "lower_mark_eV": -7.7, "upper_mark_eV": -0.5}}, "states_at_the_fermi_level_per_eV_per_atom": 0.33, "mean_states_per_eV_per_atom_in_ranges_from_the_fermi_level": {"−1.5 to 0 eV": 0.42, "−0.3 to 0 eV": 0.33, "0 to 0.3 eV": 0.35, "0 to 1.5 eV": 0.39}, "shares_at_the_fermi_level_percent": {"In 5p": 59, "In 5s": 16, "Ba 5d": 14, "Ag 4d": 3, "the rest": 8}, "states_at_the_fermi_level_per_eV_per_atom_of_its_element": {"Ba 5d": 0.42, "Ag 4d": 0.041, "In 5s": 0.082, "In 5p": 0.29}}, "structure": {"cell": {"a": 5.206, "c": 8.831}, "sites": [["Ba", "1a", 0, 0, 0], ["Ag", "2h", 0.5, 0.5, 0.1548], ["In", "1b", 0, 0, 0.5], ["In", "1d", 0.5, 0.5, 0.5], ["In", "4i", 0, 0.5, 0.296]], "relaxed_in": "r²SCAN", "starting_structure": "a calculated one from the Alexandria database"}, "ground_state": {"method": "r²SCAN", "program": "our DFT code", "energy_above_hull_meV_per_atom": 116, "magnetic_order": "none"}, "notes_on_the_results": {"notes": ["Within 1.5 eV of the Fermi level the density of states, per eV and atom and averaged over about 0.1 eV, is highest (0.59) at the upper end of that range. Within 1.5 eV of the Fermi level it is lowest (0.31) at +0.40 eV."]}, "run_times": {"this_property": ["Our DFT code, r²SCAN single point with density of states, 2 runs (9 atoms, 196 k-points, 1,352-point k-mesh for the density of states): 16 to 17 s each on 16 vCPUs (AMD EPYC).", "Of these, the runs added for the analysis of the shells (methods run: r²SCAN) used 4.5 vCPU-minutes.", "Of these, the runs added for the analysis of the Fermi level (methods run: r²SCAN) used 4.3 vCPU-minutes.", "A calculation may also rest on runs that weren't added for it."]}}